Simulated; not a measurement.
{"title": "the first reaction of F₂ near the Si–Si chain bond of (*Si)(*SiF)₂SiF, on Si(110), with one F on each top Si atom", "sort": "an etchant's first reaction at a bond", "process": "chemical etching, by neutral molecules or atoms in a vacuum, with no ions, light or solvent", "equation": "the surface + F₂(g) → F (on a further Si51) + F (on its neighbour Si58), with the surface's Si51–Si58 parted", "notation": "A star marks an atom that is bound to the rest of the solid, a dot a dangling bond, and (g) one molecule or atom in the gas.", "surface": "Si(110), with one F on each top Si atom. It was made from the H-ended face, with F in place of each H.", "molecules": ["F₂, fluorine"], "method": {"slab": "The slab was cut from the bulk crystal, with 5 atomic layers and an H-capped back. The lowest layer and its H are held. For this record DFT relaxed all but the 24 held atoms of the slab's 84 (Si₆₀H₁₂F₁₂), in a periodic cell of 11.53 by 10.87 Å at 90° (1.25 nm²) that is 25 Å high. The cell's sides and the held atoms' places were set beforehand, with our DFT code, another plane-wave PAW code.", "dft": "Plane-wave PAW DFT in VASP 6.6.1, with a cutoff of 500 eV, a 2×2 mesh of k-points shifted from Γ by 0.5 and 0.5 of a step, Gaussian smearing of 0.01 eV and a dipole correction. Each gas is one molecule in a box, at the same cutoff. The PAW datasets are VASP's F_GW_new, H_GW and Si, whose projectors are applied in real space on slabs. Structures were converged on r²SCAN+rVV10's own forces, to 0.03 eV/Å unless a doubt says otherwise, by our optimiser, in which a learned potential only chooses the next point. Each energy is then a single point from a fresh start, with its total moment held at a whole number. Where a closed shell on a slab had orbitals that polarise easily, or a narrow gap, a start with opposed moments was tried too, and a triplet if that won, if the gap was narrow or, in r²SCAN+rVV10, if one atom had filled and empty levels close together. A molecule with a small gap was tried at other total moments. Other methods began from r²SCAN+rVV10's moments, and on a slab kept an open shell's total. The lowest state is given, and that search can miss a lower one. The values in HSE06-D3(BJ), rev-vdW-DF2 and RPBE are such single points on r²SCAN+rVV10's structures, and not those methods' own minima or saddles. RPBE has no dispersion term, so can put a state that dispersion binds, as it does a large adsorbed molecule, far too high. Short launches in RPBE start each run, seed its spins, and print the charges of r²SCAN+rVV10's orbitals, which they then hold still. Their energies and forces, of which VASP can warn, aren't used. HSE06's exact exchange is on VASP's coarser grid (PRECFOCK = Fast), which by an estimate puts about 1% of such cases off by 0.02 to 0.05 eV, or over 10% of a small value.", "search": "Paths were searched with the potential PET-MAD (PET-MAD-S 1.6, learned from r²SCAN without spin), with D3(BJ) added. From 5 choices of reacting atoms it relaxed 144 poses with the bonds half made, tried to climb from 18 of them to saddles, and drove the bonds from 10 other starts, and found 12 paths, repeats included. The choices were of these sorts: end on; side on. 2 of the lowest paths were then tried in DFT. The record gives one that runs downhill from the gas if there is one, and otherwise the lowest, preferring those without side reactions. Each saddle has a negative curvature in DFT, and was followed down on both sides. A lower path, or another reaction altogether, may exist. Any barrier between the gas and the path's start wasn't searched for in DFT. Beside those counts, a second search from 40 new starts, with another learned potential, offered DFT no further path. Paths that begin after some other reaction were refused.", "zero_point_terms": "They are harmonic, from the vibrations of 10 atoms at and around the reacting bonds, with all the others held. DFT's are from central differences of 0.03 Å, which soften the turning of an X–H, so that a free H₂'s or HF's reads up to about 200i cm⁻¹. "}, "known_errors": ["Where 17 saddles from the same search were set against experiments, mostly for small molecules on silicon and metals, r²SCAN+rVV10's energy from the gas was off by 0.38 eV on average (70% of their mean size), and too low in 16. Against seven measured activation energies of eliminations from silanes, halodisilanes and germanes in the gas, r²SCAN+rVV10 with zero-point terms was off by 0.18 eV on average (8%), and missed our mark on the changes between like reactions (0.28 eV off, or about 100% of their mean size). On those molecules ωB97M-V (7%) and CCSD(T) (5%) met our marks. The highest step of one atom's removal didn't predict the measured activation energies of eight whole etches of Si and SiO₂, and missed our mark. Three of those, all by halogens or their atoms, had a stage for which no path to a stable product was found, and the other five were off by 0.8 eV on average (about 80%). These checks, and any counts of repeated searches, are from calculations in our DFT code, another code. The quickest 26 of 28 steps that were searched afresh in both codes had the same sort of outcome, though in one a search found only a part of the path. Their r²SCAN+rVV10 barriers and other energies differed by a mean 0.018 eV (under 2%), and by at most 0.05 eV but for two reaction energies (0.13 and 0.28 eV), whose searches probably found different products. The other 2 weren't compared.", "In a random 44 steps with a whole barrier, a harder search from another seed moved that by a mean 0.04 eV (3%), and lowered no highest saddle by over 0.05 eV, but in two it found only a barrier 0.3 or 0.5 eV (5 or 48%) higher. Of eight with a partial or stray path, it lowered one by 1.05 eV (75% of those barriers' mean). Of 11 with no barrier, it gave a saddle in one. ", "Energies are electronic ones, extrapolated to no smearing, with no zero-point, thermal or entropy terms and no spin–orbit coupling. They hold for this slab and coverage, and the slab's size wasn't varied for this case.", "Only this bond was searched, so the etchant may react more easily at another. "], "doubts": ["Some of these results are doubtful; see the notes after them."], "reacting_bonds": {"mechanism_searched": "A search for the cleavage of just this bond found no path from the whole etchant and surface. So this one asked only for one F–F bond's parting beside it, and the equation tells what followed. A further try then did find a path for that cleavage, which has a record of its own.", "how_the_search_began": "side on", "bonds_to_break": ["F85–F86"], "pairs_that_the_search_drew_together": ["Si49–F85", "Si58–F86"], "bonds_free_to_break_or_stay": ["Si49–Si58"]}, "outcome": "One saddle was found on the path.", "values": [{"quantity": "barrier", "definition": "The energy of the saddle less that of the path's start.", "eV": {"r²SCAN+rVV10": 0.15, "HSE06-D3(BJ)": 0.31, "rev-vdW-DF2": 0.09, "RPBE": 0.2}, "agreement": "The slab's 3 methods with dispersion span 0.22 eV, or 147% of r²SCAN+rVV10's value.", "zero_point_term_to_add_eV": {"r²SCAN+rVV10": -0.03}}, {"quantity": "saddle's energy from the gas", "definition": "The energy of the saddle less that of the reactants apart. It's negative where the saddle lies below the gas's level.", "eV": {"r²SCAN+rVV10": -0.01, "HSE06-D3(BJ)": 0.27, "rev-vdW-DF2": -0.01, "RPBE": 0.31}, "agreement": "The slab's 3 methods with dispersion lie on both sides of zero, and span 0.28 eV.", "zero_point_term_to_add_eV": {"r²SCAN+rVV10": -0.01}}, {"quantity": "reverse barrier", "definition": "The energy of the saddle less that of the path's end.", "eV": {"r²SCAN+rVV10": 7.05, "HSE06-D3(BJ)": 6.92, "rev-vdW-DF2": 6.48, "RPBE": 5.87}, "agreement": "The slab's 3 methods with dispersion span 0.57 eV, or 8% of r²SCAN+rVV10's value.", "zero_point_term_to_add_eV": {"r²SCAN+rVV10": -0.1}}, {"quantity": "largest rise", "definition": "Each method's own largest rise from one state to a later one, between the reactants and the products, among the states that it calculated. In r²SCAN+rVV10 it's from the path's start to the saddle.", "eV": {"r²SCAN+rVV10": 0.15, "HSE06-D3(BJ)": 0.31, "rev-vdW-DF2": 0.09, "RPBE": 0.31}, "agreement": "The slab's 3 methods with dispersion span 0.22 eV, or 147% of r²SCAN+rVV10's value.", "zero_point_term_to_add_eV": {"r²SCAN+rVV10": -0.03}}, {"quantity": "adsorption energy", "definition": "The energy of the path's start less that of the reactants apart. It's negative where the gas binds, before it reacts. Only places near the reacting sites were searched.", "eV": {"r²SCAN+rVV10": -0.16, "HSE06-D3(BJ)": -0.04, "rev-vdW-DF2": -0.1, "RPBE": 0.11}, "agreement": "The slab's 3 methods with dispersion agree on the sign, and span 0.12 eV, or 75% of r²SCAN+rVV10's value. RPBE, without dispersion, has the opposite sign to r²SCAN+rVV10.", "zero_point_term_to_add_eV": {"r²SCAN+rVV10": 0.02}}, {"quantity": "reaction energy", "definition": "The energy of the path's end less that of the reactants apart. It's negative where the step releases energy. The product is the minimum in which this path ends, and may not be the lowest.", "eV": {"r²SCAN+rVV10": -7.06, "HSE06-D3(BJ)": -6.65, "rev-vdW-DF2": -6.48, "RPBE": -5.56}, "agreement": "The slab's 3 methods with dispersion agree on the sign, and span 0.58 eV, or 8% of r²SCAN+rVV10's value. RPBE, without dispersion, has the same sign as r²SCAN+rVV10.", "zero_point_term_to_add_eV": {"r²SCAN+rVV10": 0.09}}], "rate_constants": {"about": "log₁₀ of rates in s⁻¹ over one saddle at one site, by harmonic transition-state theory. Each takes its method's energies, and r²SCAN+rVV10's quantum vibrations of the atoms that the zero-point terms cover, with those under 50 cm⁻¹ raised to that. The spread is that of the methods with dispersion. It isn't the whole error, since tunnelling, other paths, anharmonic motion and the other atoms' entropy are left out. None is given where a barrier is too low for the theory, or from a molecule that the method binds by under 3kT. They haven't been checked against measurements, and aren't rates of growth or etching.", "tables": [{"of": "From the gas over the saddle. It's for a free site and an ideal gas at 1 Torr, and holds while adsorbed molecules mostly desorb again. None is given where they would mostly fill the site.", "rates": [{"celsius": 25, "log10_per_second": {"r²SCAN+rVV10": 3.4, "HSE06-D3(BJ)": -1.3, "rev-vdW-DF2": 3.3, "RPBE": -2.0}, "spread_in_decades": 4.7}, {"celsius": 250, "log10_per_second": {"r²SCAN+rVV10": 3.5, "HSE06-D3(BJ)": 0.8, "rev-vdW-DF2": 3.5, "RPBE": 0.4}, "spread_in_decades": 2.7}, {"celsius": 600, "log10_per_second": {"r²SCAN+rVV10": 3.8, "HSE06-D3(BJ)": 2.2, "rev-vdW-DF2": 3.7, "RPBE": 1.9}, "spread_in_decades": 1.6}]}, {"of": "From the path's start over the saddle. The molecule can desorb instead, so this doesn't rank gases by how readily they react.", "rates": [{"celsius": 25, "log10_per_second": {"r²SCAN+rVV10": 10.2, "HSE06-D3(BJ)": null, "rev-vdW-DF2": 11.1, "RPBE": null}}, {"celsius": 250, "log10_per_second": {"r²SCAN+rVV10": 11.1, "HSE06-D3(BJ)": null, "rev-vdW-DF2": null, "RPBE": null}}]}, {"of": "Backwards from the path's end over the saddle.", "rates": [{"celsius": 25, "log10_per_second": {"r²SCAN+rVV10": -103.6, "HSE06-D3(BJ)": -101.3, "rev-vdW-DF2": -93.9, "RPBE": -83.5}, "spread_in_decades": 9.7}, {"celsius": 250, "log10_per_second": {"r²SCAN+rVV10": -52.6, "HSE06-D3(BJ)": -51.3, "rev-vdW-DF2": -47.1, "RPBE": -41.2}, "spread_in_decades": 5.5}, {"celsius": 600, "log10_per_second": {"r²SCAN+rVV10": -25.5, "HSE06-D3(BJ)": -24.7, "rev-vdW-DF2": -22.2, "RPBE": -18.7}, "spread_in_decades": 3.3}]}]}, "notes": ["Where two minima follow each other on the path, the saddle between them wasn't located. They can differ in conformation or in bonding.", "In the potential, 6 of the 12 paths that were found reached the product with no saddle."], "states": {"about": "All of these are r²SCAN+rVV10's, unless a key names another method. An atom's number is its place in the cell, and a bonded neighbour is any atom within about 1.3 times the sum of the covalent radii, which at a saddle can be a mere contact. Energies count from the surface before the step, with any arriving gas far away. An imaginary wavenumber is from DFT's curvature along a direction that the optimiser's model gave, so its size is roughly a lower limit. A slab's gap and edges are those of the whole thin slab at its k-points, surface states and underside included, so they aren't the material's own. Those points omit Γ, so they can overstate even the slab's gap, and serve only to compare states. Where a molecule has no bound empty level, its LUMO is a state of its box. The dipole is the whole cell's, and is positive where its positive end is on top. Bader's charges are left out where their basins were doubtful, and on a slab with covalent bonds between like atoms, where their signs can mislead. Hirshfeld's are on another scale, and are usually several times smaller. ", "in_order": [{"state": "the surface before the step", "is": "a minimum", "lengths_Å": {"Si49–Si58": 2.35}, "bonded_neighbours_Å": {"Si49": "F73 1.60, Si56 2.35, Si58 2.35, Si46 2.36", "Si58": "F82 1.61, Si51 2.35, Si49 2.35, Si40 2.36"}, "hirshfeld_charges_e": {"Si49": 0.18, "Si58": 0.18}, "gap_eV": {"r²SCAN+rVV10": 2.0, "HSE06-D3(BJ)": 2.43}, "band_edges_from_the_vacuum_eV": {"r²SCAN+rVV10": {"highest_filled": -7.01, "lowest_empty": -5.02}, "HSE06-D3(BJ)": {"highest_filled": -7.38, "lowest_empty": -4.95}}, "dipole_e_Å": -1.21}, {"state": "the arriving gas", "is": "a molecule of F₂", "lengths_Å": {"F85–F86": 1.4}, "bonded_neighbours_Å": {"F85": "F86 1.40", "F86": "F85 1.40"}, "hirshfeld_charges_e": {"F85": 0.0, "F86": 0.0}, "homo_lumo_gap_eV": {"r²SCAN+rVV10": 4.66, "HSE06-D3(BJ)": 7.13}}, {"state": "the path's start", "is": "a minimum", "energy_eV": -0.16, "lengths_Å": {"F85–F86": 1.4, "Si49–F85": 3.73, "Si58–F86": 3.22, "Si49–Si58": 2.35}, "bonded_neighbours_Å": {"Si49": "F73 1.60, Si56 2.35, Si58 2.35, Si46 2.36", "Si58": "F82 1.60, Si51 2.35, Si49 2.35, Si40 2.36", "F85": "F86 1.40", "F86": "F85 1.40"}, "hirshfeld_charges_e": {"Si49": 0.17, "Si58": 0.17, "F85": 0.02, "F86": 0.03}, "gap_eV": {"r²SCAN+rVV10": 1.39, "HSE06-D3(BJ)": 2.43}, "dipole_e_Å": -1.18}, {"state": "intermediate 1", "is": "a minimum", "energy_eV": -0.16, "lengths_Å": {"F85–F86": 1.4, "Si49–F85": 4.53, "Si58–F86": 3.2, "Si49–Si58": 2.35}}, {"state": "the saddle", "is": "a saddle", "energy_eV": -0.01, "lengths_Å": {"F85–F86": 1.45, "Si49–F85": 4.22, "Si58–F86": 2.58, "Si49–Si58": 2.37}, "bonded_neighbours_Å": {"Si49": "F73 1.60, Si56 2.34, Si46 2.36, Si58 2.37", "Si58": "F82 1.60, Si49 2.37, Si51 2.37, Si40 2.39", "F85": "F86 1.45", "F86": "F85 1.45"}, "hirshfeld_charges_e": {"Si49": 0.17, "Si58": 0.17, "F85": -0.01, "F86": 0.01}, "gap_eV": {"r²SCAN+rVV10": 0.8, "HSE06-D3(BJ)": 1.62}, "dipole_e_Å": -1.27}, {"state": "the path's end", "is": "a minimum", "energy_eV": -7.06, "lengths_Å": {"F85–F86": 4.03, "Si49–F85": 3.09, "Si58–F86": 2.76, "Si49–Si58": 2.36}, "bonded_neighbours_Å": {"Si49": "F73 1.60, Si56 2.36, Si46 2.36, Si58 2.36", "Si58": "F85 1.60, F82 1.60, Si40 2.34, Si49 2.36", "F85": "Si58 1.60", "F86": "Si51 1.60"}, "hirshfeld_charges_e": {"Si49": 0.19, "Si58": 0.32, "F85": -0.15, "F86": -0.15}, "gap_eV": {"r²SCAN+rVV10": 2.01, "HSE06-D3(BJ)": 2.45}, "dipole_e_Å": -1.25, "other_bonds_since_the_reactants": "Si51–F86 and Si58–F85 formed, and Si51–Si58 parted"}]}, "structures": {"about": "Positions in Å of the reacting groups and the atoms that hold them, with the vacuum along +z. The minima and saddles are r²SCAN+rVV10's. The slab is periodic in its plane, so two bonded atoms may be printed a cell apart.", "the path's start": "Si40 7.69 6.78 12.96; Si46 5.77 2.73 12.96; Si49 5.76 4.08 14.89; Si51 9.61 4.08 14.88; Si56 3.85 5.43 14.89; Si58 7.69 5.43 14.90; F73 5.74 3.10 16.16; F82 7.70 6.43 16.15; F85 6.84 4.73 18.40; F86 7.92 4.06 17.80", "the saddle": "Si40 7.69 6.74 12.97; Si46 5.77 2.74 12.95; Si49 5.73 4.07 14.90; Si51 9.65 4.07 14.91; Si56 3.83 5.45 14.88; Si58 7.68 5.40 14.96; F73 5.57 3.03 16.11; F82 7.68 6.55 16.08; F85 7.68 3.91 18.64; F86 7.72 4.14 17.21", "the path's end": "Si40 7.65 6.86 12.92; Si46 5.80 2.75 12.97; Si49 5.79 4.09 14.92; Si51 9.97 3.62 14.99; Si56 3.83 5.41 14.88; Si58 7.30 5.90 15.02; F73 5.79 3.12 16.19; F82 8.67 5.98 15.84; F85 6.43 6.97 15.83; F86 8.56 3.55 15.75"}, "notes_on_the_results": {"doubts": ["By the path's end, Si51–Si58 parted too. The search didn't ask for that, and the energies include it.", "Another proposed path, which might be lower, came to nothing in DFT. The etchant had already reacted where the path began."]}, "run_times": ["search for the step's paths with the learned potential PET-MAD and D3(BJ), 2 runs (86 atoms): 1,289 to 3,173 s each on 16 vCPUs (AMD EPYC).", "starts for a second search with the learned potential PET-MAD and D3(BJ), 2 runs (86 atoms): 264 to 301 s each on 8 vCPUs (AMD EPYC).", "searches for saddles and their ends with a learned potential, and not DFT, 2 runs (86 atoms): 119 to 289 s each on one shared H100.", "search for the lowest product with the learned potential PET-MAD and D3(BJ) (86 atoms): 320 s on 16 vCPUs (AMD EPYC).", "search for open lines to the bond with the learned potential PET-MAD and D3(BJ) (86 atoms): 742 s on 16 vCPUs (AMD EPYC).", "first guesses at the step's saddles with the learned potential PET-MAD and D3(BJ) (86 atoms): 221 s on 16 vCPUs (AMD EPYC).", "relaxations with a learned potential, and not DFT (86 atoms): 33 s on one shared H100.", "checks of the proposed structures with the learned potential PET-MAD and D3(BJ) (86 atoms): 38 s on 8 vCPUs (Intel Xeon).", "search for an intact product with the learned potential PET-MAD and D3(BJ) (86 atoms): 538 s on 16 vCPUs (AMD EPYC).", "single points of a molecule or a capped cluster in HSE06-D3(BJ), ωB97M-V, r²SCAN+rVV10, in a triple-zeta basis, in PySCF, 5 runs (2 to 22 atoms): 13 to 338 s each on 8 vCPUs (AMD EPYC, Intel Xeon).", "CCSD(T) of a molecule or a capped cluster in a triple-zeta basis, with MP2 in a quadruple-zeta one, in PySCF, 4 runs (20 to 22 atoms): 560 to 2,363 s each on 16 vCPUs (AMD EPYC).", "CCSD(T) of a molecule or a capped cluster in a triple-zeta basis, with MP2 in a quadruple-zeta one, in PySCF (2 atoms): 7 s on 8 vCPUs (AMD EPYC)."]}